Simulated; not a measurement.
{"series": "XPS lines: the O vacancy in a stack of GeO₂ on Ge(001), by its depth at interface 2, Ge(001) under GeO₂", "what_changes": "its depth. The atom with the hole differs too, as each member says", "about": "These values are gathered from the members' own records, and the series may have further members that aren't given here. A pair of members is compared in the methods that have both. The methods disagree on it if two put it in opposite orders, each by more than any stated margin, and it's otherwise too close to tell if one is within that margin. Signs are counted likewise. A percentage is null where the mean size is within the margin. Agreement between methods doesn't show that they're right.", "quantities": [{"quantity": "the change that the defect makes in an atom's Ge 2p binding energy, in eV, with the defect in charge 0", "methods_and_checks": ["XPS binding energies by ΔSCF in VASP 6.6.1, with plane waves to 420 eV and PAW potentials, in the screened hybrid HSE06, the meta-GGA r²SCAN and the GGA PBEsol, each self-consistent. A binding energy is the total energy with one core electron taken from one atom, less the ground state's, with the atoms held. The valence electrons relax about the hole. The hole is spherical and has no spin, and the other core electrons are frozen, so there are no multiplets, spin–orbit splittings, satellites or widths. The structures were relaxed beforehand in our DFT code's HSE06. The runs have the one k-point (¼, ¼, ¼). The electron leaves the cell, and the hole's periodic images are removed by this study's own solution of Komsa and Pasquarello's model, with the layers' calculated optical permittivities. That leaves a lone hole at its nearest interface, with the thick layer on each side going on for ever, and with any layer of under 8.5 Å between them as it is. No layer has free carriers. The defect has the lowest form that a search found near its site, from starts that were built by rule or proposed by learned potentials. It's named as it was built, and its bonds show what it became. Only a few of the added and near atoms have a hole. Most near ones were picked for a bond to an added atom or for the largest change of their potential in our DFT code, so they aren't typical. Each charge has the spin that a search for lower electronic states found in our DFT code, and keeps it with the hole. Of the charges that stayed at the defect, those given are up to three that HSE06 has lowest as the Fermi level crosses the gap of Ge, with the one at its top, and the neutral one of a bare O vacancy. None under −4 was tried, and those over +4 only for some impurities and added protons. The defect's own images are removed by that model too, with static permittivities, and its cell is lined up with the clean stack at the far atoms. Each binding energy is calculated as a difference from the same line in a gas. A shift uses no measured value. The valence edge of Ge is its bulk's, at the layer's middle in the clean stack, in each functional's own bands, and a crystal's includes spin–orbit coupling. Its distance from this cell's last filled level is our DFT code's, with r²SCAN's for PBEsol. A measurement from the Fermi level is higher by that level's height over the edge. Against measurements, this study's HSE06 values (r²SCAN's at metals) were off on average by 0.32 eV (28.4%) in 55 shifts of atoms at interfaces or defects (with the right sign in 50 of the 51 of 0.3 eV or more), 0.33 eV (12.1%) in 16 shifts between layers (with the right sign in 16 of the 16 of 0.3 eV or more) and 0.42 eV (42% of a typical shift of 1 eV) in 38 lines counted from another element's or from a metal's Fermi level. Our marks are 25% with nine right signs in ten for each of the first two groups, and 0.5 eV for the third. By those, the first misses. Without GeO₂'s values, whose miss led us to change Ge's PAW file, the first group was 0.29 eV (26.6%) off, and the first misses. 49 more measured values have no calculated one. A measured peak's assignment to a bonding is itself often inferred, and some were measured on another shell, as Ga's and Ge's 3d. Of the shifts in the first two groups, Ge's 5 were 0.70 eV (39%) off, too small. As a test of the frozen core, HSE06's shifts between gas molecules were set against all-electron ΔSCF in PySCF: Ge 2p was, on average over 4 shifts, 0.04 eV (1%) too large. Each value is one atom's, in one small model, and atoms of one bonding differ by a few tenths of an eV in a glass. The core is frozen but for the hole."], "members": [{"member": "a vacancy of O (built at O193), 4.9 Å into the amorphous GeO₂ from interface 2: Ge110, 3.2 Å from the defect's centre, with bonds to four O", "note": "With the defect in charge 0, Ge110 lies 1.4 Å from its own site in the clean stack. Going by the potential at this atom in our DFT code's HSE06, a cell of twice the area would add +0.17 eV to its line.", "HSE06": 0.01, "r²SCAN": -0.04}, {"member": "a vacancy of O (built at O193), 4.9 Å into the amorphous GeO₂ from interface 2: Ge125, 1.6 Å from the defect's centre, with bonds to three O", "note": "With the defect in charge 0, Ge110 lies 1.4 Å from its own site in the clean stack.", "HSE06": -2.61, "r²SCAN": -2.49}, {"member": "a vacancy of O (built at O179), 0.1 Å into the amorphous GeO₂ from interface 2: Ge1, 1.5 Å from the defect's centre, with bonds to three Ge and one O", "HSE06": -0.2, "r²SCAN": -0.21, "PBEsol": -0.17}, {"member": "a vacancy of O (built at O179), 0.1 Å into the amorphous GeO₂ from interface 2: Ge120, 1.4 Å from the defect's centre, with bonds to three O and one Ge", "HSE06": -0.71, "r²SCAN": -0.7, "PBEsol": -0.65}, {"member": "a vacancy of O (built at O161), 0.9 Å into the Ge from interface 2: Ge1, 1.4 Å from the defect's centre, with bonds to three Ge and one O", "HSE06": -0.31, "r²SCAN": -0.33, "PBEsol": -0.29}, {"member": "a vacancy of O (built at O161), 0.9 Å into the Ge from interface 2: Ge2, 1.6 Å from the defect's centre, with bonds to three Ge and one O", "HSE06": -0.32, "r²SCAN": -0.35, "PBEsol": -0.33}], "agreement": {"margin": 0.1, "all methods": {"on_each_member's_sign": {"agree": 5, "disagree": 0, "too_close_to_tell": 1}, "on_each_pair's_order": {"agree": 14, "disagree": 0, "too_close_to_tell": 1}}, "r²SCAN against HSE06": {"on_each_member's_sign": {"agree": 5, "disagree": 0, "too_close_to_tell": 1}, "on_each_pair's_order": {"agree": 14, "disagree": 0, "too_close_to_tell": 1}, "mean_difference": 0.00333, "mean_absolute_difference_as_percent_of_the_mean_size": 5.8, "mean_absolute_difference_in_changes_between_members_as_percent_of_their_mean_size": 6.7}, "PBEsol against HSE06": {"on_each_member's_sign": {"agree": 4, "disagree": 0}, "on_each_pair's_order": {"agree": 5, "disagree": 0, "too_close_to_tell": 1}, "mean_difference": 0.025, "mean_absolute_difference_as_percent_of_the_mean_size": 7.8, "mean_absolute_difference_in_changes_between_members_as_percent_of_their_mean_size": 14.3}}}, {"quantity": "the change that the defect makes in an atom's O 1s binding energy, in eV, with the defect in charge 0", "methods_and_checks": ["XPS binding energies by ΔSCF in VASP 6.6.1, with plane waves to 420 eV and PAW potentials, in the screened hybrid HSE06, the meta-GGA r²SCAN and the GGA PBEsol, each self-consistent. A binding energy is the total energy with one core electron taken from one atom, less the ground state's, with the atoms held. The valence electrons relax about the hole. The hole is spherical and has no spin, and the other core electrons are frozen, so there are no multiplets, spin–orbit splittings, satellites or widths. The structures were relaxed beforehand in our DFT code's HSE06. The runs have the one k-point (¼, ¼, ¼). The electron leaves the cell, and the hole's periodic images are removed by this study's own solution of Komsa and Pasquarello's model, with the layers' calculated optical permittivities. That leaves a lone hole at its nearest interface, with the thick layer on each side going on for ever, and with any layer of under 8.5 Å between them as it is. No layer has free carriers. The defect has the lowest form that a search found near its site, from starts that were built by rule or proposed by learned potentials. It's named as it was built, and its bonds show what it became. Only a few of the added and near atoms have a hole. Most near ones were picked for a bond to an added atom or for the largest change of their potential in our DFT code, so they aren't typical. Each charge has the spin that a search for lower electronic states found in our DFT code, and keeps it with the hole. Of the charges that stayed at the defect, those given are up to three that HSE06 has lowest as the Fermi level crosses the gap of Ge, with the one at its top, and the neutral one of a bare O vacancy. None under −4 was tried, and those over +4 only for some impurities and added protons. The defect's own images are removed by that model too, with static permittivities, and its cell is lined up with the clean stack at the far atoms. Each binding energy is calculated as a difference from the same line in a gas, and put on an absolute scale by the measured O 1s at 539.9 eV in H₂O (as given in Huang, J. Chem. Theory Comput., 20, 7990, 2024). A shift uses no measured value. The valence edge of Ge is its bulk's, at the layer's middle in the clean stack, in each functional's own bands, and a crystal's includes spin–orbit coupling. Its distance from this cell's last filled level is our DFT code's, with r²SCAN's for PBEsol. A measurement from the Fermi level is higher by that level's height over the edge. Against measurements, this study's HSE06 values (r²SCAN's at metals) were off on average by 0.32 eV (28.4%) in 55 shifts of atoms at interfaces or defects (with the right sign in 50 of the 51 of 0.3 eV or more), 0.33 eV (12.1%) in 16 shifts between layers (with the right sign in 16 of the 16 of 0.3 eV or more) and 0.42 eV (42% of a typical shift of 1 eV) in 38 lines counted from another element's or from a metal's Fermi level. Our marks are 25% with nine right signs in ten for each of the first two groups, and 0.5 eV for the third. By those, the first misses. Without GeO₂'s values, whose miss led us to change Ge's PAW file, the first group was 0.29 eV (26.6%) off, and the first misses. 49 more measured values have no calculated one. A measured peak's assignment to a bonding is itself often inferred, and some were measured on another shell, as Ga's and Ge's 3d. Of the shifts in the first two groups, O's 12 were 0.50 eV (32.1%) off. As a test of the frozen core, HSE06's shifts between gas molecules were set against all-electron ΔSCF in PySCF: O 1s was, on average over 15 shifts, 0.02 eV (1%) off. Each value is one atom's, in one small model, and atoms of one bonding differ by a few tenths of an eV in a glass. The core is frozen but for the hole."], "members": [{"member": "a vacancy of O (built at O193), 4.9 Å into the amorphous GeO₂ from interface 2: O178, 5.1 Å from the defect's centre, with bonds to three Ge", "note": "With the defect in charge 0, Ge110 lies 1.4 Å from its own site in the clean stack. Going by the potential at this atom in our DFT code's HSE06, a cell of twice the area would add +0.18 eV to its line.", "HSE06": 1.54, "r²SCAN": 1.44}, {"member": "a vacancy of O (built at O153), 3.5 Å into the amorphous GeO₂ from interface 2: O193, 2.8 Å from the defect's centre, with bonds to two Ge", "HSE06": -0.4, "r²SCAN": -0.42}, {"member": "a vacancy of O (built at O191), 2.6 Å into the amorphous GeO₂ from interface 2: O177, 2.6 Å from the defect's centre, with bonds to two Ge", "HSE06": 0.21, "r²SCAN": 0.19, "PBEsol": 0.18}, {"member": "a vacancy of O (built at O179), 0.1 Å into the amorphous GeO₂ from interface 2: O171, 3.0 Å from the defect's centre, with bonds to two Ge", "HSE06": -0.49, "r²SCAN": -0.47, "PBEsol": -0.47}, {"member": "a vacancy of O (built at O161), 0.9 Å into the Ge from interface 2: O179, 2.2 Å from the defect's centre, with bonds to two Ge", "HSE06": -0.01, "r²SCAN": -0.01, "PBEsol": -0.01}], "agreement": {"margin": 0.1, "all methods": {"on_each_member's_sign": {"agree": 4, "disagree": 0, "too_close_to_tell": 1}, "on_each_pair's_order": {"agree": 9, "disagree": 0, "too_close_to_tell": 1}}, "r²SCAN against HSE06": {"on_each_member's_sign": {"agree": 4, "disagree": 0, "too_close_to_tell": 1}, "on_each_pair's_order": {"agree": 9, "disagree": 0, "too_close_to_tell": 1}, "mean_difference": -0.024, "mean_absolute_difference_as_percent_of_the_mean_size": 6.0, "mean_absolute_difference_in_changes_between_members_as_percent_of_their_mean_size": 5.6}, "PBEsol against HSE06": {"on_each_member's_sign": {"agree": 2, "disagree": 0, "too_close_to_tell": 1}, "on_each_pair's_order": {"agree": 3, "disagree": 0}, "mean_difference": -0.00333, "mean_absolute_difference_as_percent_of_the_mean_size": 7.0, "mean_absolute_difference_in_changes_between_members_as_percent_of_their_mean_size": 7.1}}}]}